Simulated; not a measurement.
{"series": "cyclo[CCH(O)CHCHCH]*, on the clean faces of conductors", "what_changes": "the face", "about": "These values are gathered from the members' own records, and the series may have further members that aren't given here. A pair of members is compared in the methods that have both. The methods disagree on it if two put it in opposite orders, each by more than any stated margin, and it's otherwise too close to tell if one is within that margin. Signs are counted likewise. A percentage is null where the mean size is within the margin. Agreement between methods doesn't show that they're right.", "quantities": [{"quantity": "the energy of H2O(g) + 5 CH4(g) → cyclo[CCH(O)CHCHCH]* + 9 H2(g), in eV", "methods_and_checks": ["Plane-wave PAW DFT. rev-vdW-DF2 made the structures and vibrations, from starts that learned potentials proposed, and r²SCAN+rVV10, optB88-vdW and RPBE are single points on those structures. optB88-vdW is close kin to rev-vdW-DF2, so their agreement shows little, and RPBE has no dispersion, so it binds large fragments too weakly. A star marks what is adsorbed. Each fragment is alone in its cell on a clean face, where a film that grows is crowded and rough. Energies are electronic, with no zero-point energy unless they say so. Against 9 binding energies of H, O and small molecules on Ru, Rh and Ir, derived from measurements, the mean absolute error was 0.33 eV (29% of the mean size) in rev-vdW-DF2, 0.49 (43%) in r²SCAN+rVV10, 0.33 (29%) in optB88-vdW and 0.29 (25%) in RPBE. In rev-vdW-DF2, all of them were too strong. RPBE's error is mostly that of NH₃ and two alkanes, which it binds too weakly or not at all. In rev-vdW-DF2, 7 differences between them of over 0.2 eV (0.61 on average) were 25% off, and 100% had the right sign. So rev-vdW-DF2 missed our pass mark (0.2 eV and 25%, with differences under 50% off and 85% right in sign). Trends between faces are barely tested. No measured case had a halogen, a precursor or a large ligand, or was on Mo or a compound."], "members": [{"member": "Cu(111)", "rev-vdW-DF2": 7.45, "r²SCAN+rVV10": 7.91, "optB88-vdW": 7.33, "RPBE": 9.26}, {"member": "Rh(211)", "rev-vdW-DF2": 5.05, "r²SCAN+rVV10": 5.49, "optB88-vdW": 5.13, "RPBE": 7.6}, {"member": "Ru(10-15)", "rev-vdW-DF2": 4.49, "r²SCAN+rVV10": 5.0, "optB88-vdW": 4.58, "RPBE": 7.01}], "agreement": {"margin": 0.05, "all methods but RPBE": {"on_each_member's_sign": {"agree": 3, "disagree": 0}, "on_each_pair's_order": {"agree": 3, "disagree": 0}}, "all methods": {"on_each_member's_sign": {"agree": 3, "disagree": 0}, "on_each_pair's_order": {"agree": 3, "disagree": 0}}, "r²SCAN+rVV10 against rev-vdW-DF2": {"on_each_member's_sign": {"agree": 3, "disagree": 0}, "on_each_pair's_order": {"agree": 3, "disagree": 0}, "mean_difference": 0.47, "mean_absolute_difference_as_percent_of_the_mean_size": 8.3, "mean_absolute_difference_in_changes_between_members_as_percent_of_their_mean_size": 2.4}, "optB88-vdW against rev-vdW-DF2": {"on_each_member's_sign": {"agree": 3, "disagree": 0}, "on_each_pair's_order": {"agree": 3, "disagree": 0}, "mean_difference": 0.0167, "mean_absolute_difference_as_percent_of_the_mean_size": 1.7, "mean_absolute_difference_in_changes_between_members_as_percent_of_their_mean_size": 7.1}, "RPBE against rev-vdW-DF2": {"on_each_member's_sign": {"agree": 3, "disagree": 0}, "on_each_pair's_order": {"agree": 3, "disagree": 0}, "mean_difference": 2.29, "mean_absolute_difference_as_percent_of_the_mean_size": 40.5, "mean_absolute_difference_in_changes_between_members_as_percent_of_their_mean_size": 25.0}}}]}